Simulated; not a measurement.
{"defect": "O in place of N", "place": "in the electrode's outer plane at interface 1", "stack": "monoclinic HfO₂(010) between TiN(001) electrodes with 3.7 more O per nm²", "series": ["The electrode's outermost N site at interface 1, in a stack of monoclinic HfO₂(010) between TiN(001) electrodes with 3.7 more O per nm², by what takes it", "O in place of N, in a stack of monoclinic HfO₂(010) between TiN(001) electrodes with 3.7 more O per nm², by its depth"], "model": "The clean cell has 296 atoms and an area of 107 Å², with sides of 10.6 and 10.7 Å. It repeats the electrode and the oxide with no vacuum, so it's a shorted capacitor with two interfaces, whose outer planes of metal are 21.8 Å apart. The electrode is 5 atomic planes of rock-salt TiN(001). It's strained by +2.5% and −3.0% in the plane, to fit the oxide, which has r²SCAN's lattice. The oxide has 4 O atoms beyond its formula for each interface. From interface 1 to 2, its planes of 8 cations have 12, 16, 16, 16, 16, 16, 16 and 12 O atoms before, between and after them. The learned potential PET-MAD annealed its faces from 2200 K, with springs that kept the electrode whole and the layers from mixing. r²SCAN took the lowest of 3 such stacks, tried 14 local disturbances on it (none of the last round lowered it by over 0.06 eV), and relaxed its atoms and period. It is one model, and a real interface has many structures. ", "method": "Plane-wave PAW DFT, with waves that fade out about a cutoff of 510 eV and end at 561, a shifted 2×2×1 k-mesh and 0.2 eV of Gaussian smearing, extrapolated to none. The meta-GGA r²SCAN relaxed all the atoms. The screened hybrid HSE06, the meta-GGA LAK and the GGA PBEsol are single points on its structures. Each functional's last run had a search for lower electronic states, and a free spin unless a note says otherwise. A hybrid gives the oxide the widest gap of these, and is the least suited to the metal. The learned potential PET-MAD relaxed 11 starts at this site. r²SCAN relaxed 1 of the resulting forms. Before r²SCAN's lowest form was chosen, another learned potential relaxed 64 distortions of the best so far, which gave no new form to try. The lattice is the clean stack's. Every formation energy includes r²SCAN's step to a 4×4×1 mesh, which is +0.03 eV. The oxide's band edges are its bulk's in the same functional, lined up by the potential at its inner atoms. The cell is neutral, so any charge on the defect comes from the electrodes, whose Fermi level sets it. Every value is for this cell's 9.4 × 10¹³ defects per cm², with no correction to a lone defect. Inside the oxide that density favours smaller charges, lowers a positive defect's levels and raises a negative one's. No value has vibrations or temperature.", "known_errors": "Against 10 measured barriers for electrons, in stacks with stoichiometric interfaces, HSE06 was 1.34 eV off on average (42% of their size), mostly too low. That failed our check, as it did no better between like cases than predicting no change. Against 8 measured barriers for electrons, in stacks with oxidised interfaces, HSE06 was 0.80 eV off on average (25% of their size), mostly too low. That failed our check, as it did no better between like cases than predicting no change. A defect's shift of the barrier had the measured sign in 9 of 9 cases in HSE06, as a median over sites, though 7 of those medians were under 0.1 eV. No formation energy or size of a shift was checked. Where this model's barriers differ from a real gate's, a defect inside the oxide can take another charge there, and its energy differs by about its charge times that. In r²SCAN, doubling the cell's area (at one k-point) lowered the formation energies of charged defects inside the oxide by 0.07 to 0.21 eV in HfO₂ (four cases, averaging 3.5% of their mean size) and by 0.4 to 0.5 eV in SiO₂ (three, 23%). It moved two in amorphous Al₂O₃ by −0.1 and +0.7 eV, the second of which had rebuilt the small cell's glass, and two at an interface by up to 0.06 eV. A harder search, from other random starts, agreed within 0.02 eV in 22 of 23 sampled cases, and lowered one O vacancy in a glass by 1.4 eV (23%). Both used only PET-MAD. Further starts from another learned potential lowered 5 of 50 cases by over 0.1 eV, by a median of 0.4 eV (19%) and up to 4.8, and the method says whether this case had those. No search annealed, so a lower form can still be missed, above all in a glass.", "conventions": "A formation energy exchanges atoms with O₂ molecules and N₂ molecules. Edges and peaks count from the Fermi level, and the near atoms' places from the defect, with z rising through the oxide from interface 1 to 2. The barrier runs from the Fermi level to the oxide's conduction edge. The bands' shift fades towards a far electrode because the two are shorted. The barrier's shift follows that of the bands back to the nearer interface, and a positive one raises the electrode's effective work function.", "the_site_in_the_clean_stack_in_r²SCAN": [{"atom": "N107", "bonds_angstrom": ["Ti 2.08", "Ti 2.08", "Ti 2.11", "Ti 2.12", "Ti 2.14"], "bader_charge": -1.68}], "formation_energy_eV": {"HSE06": -2.23, "LAK": -2.4, "r²SCAN": -2.37, "PBEsol": -2.32}, "electron_barrier_of_the_clean_interface_eV": {"HSE06": 1.96, "LAK": 1.81, "r²SCAN": 1.71, "PBEsol": 1.47}, "shift_of_that_barrier_eV": {"HSE06": -0.01, "LAK": -0.02, "r²SCAN": -0.02, "PBEsol": -0.02}, "agreement_of_the_functionals": {"formation_energy": "the same sign in all, with a spread of 0.17 eV, or 7% of its mean size", "shift_of_the_barrier": "within 0.02 eV of zero in all, with a spread of 0.01 eV"}, "relaxed_structure": {"r²SCAN": {"bonds_angstrom": {"O297": {"Ti92": 2.1, "Ti118": 2.2, "Ti111": 2.2, "Ti119": 2.21, "Ti112": 2.24}}, "largest_move_of_a_host_atom_angstrom": {"within 5 Å": 0.12, "beyond": 0.02}, "near_atoms_angstrom": {"O297": [0.0, 0.0, 0.0], "Ti92": [-0.02, 0.01, -2.1], "Ti118": [2.17, -0.33, 0.15], "Ti111": [0.24, 2.18, 0.13], "Ti119": [-0.27, -2.18, 0.25], "Ti112": [-2.2, 0.41, 0.15], "N88": [2.03, -0.37, -2.0], "N89": [-0.33, -2.07, -1.99], "N106": [2.31, 1.75, 0.03], "O128": [-0.14, 2.09, 2.01], "N80": [-2.08, 0.43, -1.99], "N108": [-2.39, -1.69, 0.03], "O124": [-2.1, -0.03, 2.04], "N79": [0.28, 2.12, -2.01], "N116": [1.73, -2.46, 0.08], "N100": [-1.79, 2.53, -0.05], "O292": [-0.02, -2.28, 2.16]}}}, "electrons": {"HSE06": {"oxide_edges_nearest_the_defect_in_the_clean_stack_eV": {"valence": -3.72, "conduction": 1.96}, "bader_charges": {"O297": -1.42, "Ti92": 1.92, "Ti118": 2.1, "Ti111": 2.1, "Ti119": 2.12, "Ti112": 2.1}, "their_changes_from_the_clean_stack": {"Ti92": 0.02, "Ti118": 0.02, "Ti111": 0.01, "Ti119": 0.02, "Ti112": 0.02}, "spin_on_the_near_atoms_muB": 0.0, "shift_of_the_oxide's_bands_eV_by_distance_from_that_interface": {"4 Å": -0.01, "8 Å": -0.01, "11 Å": 0.0, "14 Å": 0.0, "17 Å": 0.0}}, "LAK": {"oxide_edges_nearest_the_defect_in_the_clean_stack_eV": {"valence": -2.99, "conduction": 1.81}, "bader_charges": {"O297": -1.4, "Ti92": 1.94, "Ti118": 2.09, "Ti111": 2.1, "Ti119": 2.12, "Ti112": 2.1}, "their_changes_from_the_clean_stack": {"Ti92": 0.01, "Ti118": 0.01, "Ti111": 0.01, "Ti119": 0.02, "Ti112": 0.01}, "spin_on_the_near_atoms_muB": 0.0, "shift_of_the_oxide's_bands_eV_by_distance_from_that_interface": {"4 Å": -0.01, "8 Å": -0.01, "11 Å": -0.01, "14 Å": -0.01, "17 Å": 0.0}}, "r²SCAN": {"oxide_edges_nearest_the_defect_in_the_clean_stack_eV": {"valence": -2.87, "conduction": 1.71}, "bader_charges": {"O297": -1.38, "Ti92": 1.88, "Ti118": 2.03, "Ti111": 2.04, "Ti119": 2.06, "Ti112": 2.04}, "their_changes_from_the_clean_stack": {"Ti92": 0.02, "Ti118": 0.02, "Ti111": 0.01, "Ti119": 0.02, "Ti112": 0.01}, "spin_on_the_near_atoms_muB": 0.0, "shift_of_the_oxide's_bands_eV_by_distance_from_that_interface": {"4 Å": -0.01, "8 Å": -0.01, "11 Å": -0.01, "14 Å": -0.01, "17 Å": 0.0}}, "PBEsol": {"oxide_edges_nearest_the_defect_in_the_clean_stack_eV": {"valence": -2.5, "conduction": 1.47}, "bader_charges": {"O297": -1.32, "Ti92": 1.78, "Ti118": 1.93, "Ti111": 1.93, "Ti119": 1.96, "Ti112": 1.93}, "their_changes_from_the_clean_stack": {"Ti92": 0.02, "Ti118": 0.02, "Ti111": 0.01, "Ti119": 0.02, "Ti112": 0.02}, "spin_on_the_near_atoms_muB": 0.0, "shift_of_the_oxide's_bands_eV_by_distance_from_that_interface": {"4 Å": -0.01, "8 Å": -0.01, "11 Å": -0.01, "14 Å": -0.01, "17 Å": 0.0}}}, "run_times": ["search of the defect's forms with the learned potential PET-MAD (296 atoms): 158 s on 16 vCPUs (AMD EPYC).", "relaxation with r²SCAN, 2 runs (296 atoms): 136 to 280 s each on 16 vCPUs (AMD EPYC).", "single point with r²SCAN, 4 runs (296 atoms): 256 to 878 s each on 32 vCPUs (AMD EPYC).", "relaxations with a learned potential, and not DFT (296 atoms): 9 s on one shared H100.", "single point with HSE06, 2 runs (296 atoms): 221 to 289 s each on one H100.", "single point with LAK, 2 runs (296 atoms): 731 to 897 s each on 32 vCPUs (AMD EPYC).", "single point with PBEsol, 2 runs (296 atoms): 474 to 592 s each on 32 vCPUs (AMD EPYC)."]}